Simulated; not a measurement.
{"formula": "PdPtAuTe4", "space_group": "Imma", "property": "optical response and colour of a metal", "method": {"name": "r²SCAN+rVV10", "program": "dft", "known_error": "In our tests on 21 metals, its reflectance near 633 nm missed the measured one by 4 percentage points in the median, but by 19 to 28 in copper, TiN and AuAl₂, and in an earlier test by 38 in VN."}, "notes": ["The spectrum is that of independent particles, without local fields or spin–orbit coupling. The free electrons' damping isn't calculated, but taken as 0.1 eV. The transitions between bands are smeared by 0.1 eV, and their lifetimes, which would smooth peaks and dips, are left out.", "A reflectance is a flat surface's at normal incidence, and the colour is that of its mirror reflection in daylight. They and ε are means over polarisations. The film is free-standing and has that mean ε, and the sunlight is AM1.5G. The sphere is far smaller than the wavelength, and a value for a range is a mean over photon energy. The dip is the lowest clear local minimum from 390 to 750 nm, and its place is only rough.", "The lowest plasmon is taken as the first energy at which ε₁ rises through zero with an ε₂ under 2, or under 5 if that zero is sharp. The strongest peak of energy loss can lie far higher. Over 8 eV ε₁ often grazes zero, so the plasmon can be many eV wide, and another zero could have counted. Its energy hasn't been tested against measurement."], "values": {"unscreened_plasma_energy_of_free_electrons_eV": 2.51, "least_unscreened_plasma_energy_over_polarisations_eV": 2.38, "polarisation_of_plasmon_and_onset": "none, as they are those of the mean ε", "lowest_plasmon_eV": 16.88, "interband_onset_eV": null, "reflectance_percent": {"450 nm": 51, "550 nm": 47, "633 nm": 49, "650 nm": 50}, "permittivity_at_633_nm": {"ε1": 0.75, "ε2": 15}, "dip_in_reflectance": {"wavelength_nm": 570, "reflectance_percent": 46}, "interband_ε2": {"0.5 eV": 45, "0.75 eV": 42, "1 eV": 33, "1.25 eV": 22, "1.5 eV": 20, "2 eV": 15, "3 eV": 10, "5 eV": 8.2}, "colour_CIELAB": {"L*": 75, "a*": 1, "b*": -4, "C*": 4}, "sunlight_absorbed_by_an_opaque_piece_percent": 47, "daylight_through_a_10_nm_film_percent": 29, "width_of_hyperbolic_range_eV": 0.0, "absorption_of_a_small_sphere_in_water_um2_per_um3": {"400 to 700 nm": 18, "700 to 1350 nm": 6.3}, "mean_interband_ε2_from_800_to_2500_nm": 31}, "structure": {"cell": {"a": 7.933, "b": 8.066, "c": 11.467}, "sites": [["Pd", "4c", 0.25, 0.25, 0.25], ["Pt", "4a", 0, 0, 0], ["Au", "4e", 0, 0.25, 0.6312], ["Te", "8h", 0, 0.024, 0.2346], ["Te", "8i", 0.226, 0.25, 0.0132]], "relaxed_in": "r²SCAN+rVV10", "starting_structure": "a calculated one from the Alexandria database"}, "ground_state": {"method": "r²SCAN+rVV10", "program": "dft", "energy_above_hull_meV_per_atom": 67, "magnetic_order": "none"}, "notes_on_the_results": {"notes": ["The free electrons' plasma energy is 2.51 eV (2.6 along a, 2.4 along b and 2.6 along c). The mean ε₁ first rises through zero at 0.44 eV, but with an ε₂ of 54 that is too damped to count as a plasmon. The lowest zero that is sharp, or has little loss, is the plasmon at 16.88 eV.", "Up to 8 eV, the mean ε₂ of the transitions between bands has a local peak of 8.5 at 5.2 eV. It is already over 1 at 0.3 eV, the lowest energy that is looked at, so no onset is given. A clear window, in which it stays under 1 just above the plasmon, is looked for only where the plasmon lies under 5 eV.", "Between 0.5 and 5 eV, a small sphere of it in water absorbs with its most prominent peak at 3.68 eV, where its cross-section for each volume is 59 μm² per μm³ and ε is −1.4 + 5.2i for the polarisation that absorbs most. The sphere's plasmon needs ε₁ near −3.5 and a small ε₂.", "From 0.89 eV to 1.36 eV, ε₁ is negative for one polarisation and positive for another, and that is the widest of several such stretches. But to count as hyperbolic it has to be larger in size than ε₂ in both, and no such range is 0.05 eV wide. Within that stretch it comes nearest at 1.28 eV, where ε is −0.05 + 23i along a, 0.78 + 22i along b and −0.96 + 18i along c."]}, "run_times": {"this_property": ["r²SCAN+rVV10 single point with independent-particle optics (14 atoms, 192 k-points, 96-point k-mesh for the optics, 242 bands, k·p interpolation between the k-points): 55 s on 16 vCPUs (AMD EPYC)."]}}